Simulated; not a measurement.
{"material": "amorphous SiO₂/largely crystalline HfO₂ with an oxide layer of 75% Y and 25% Li", "family": "dipole layers between amorphous silica and largely crystalline hafnia", "design": {"dopant": "Li", "codopant": "Y", "share": 75}, "added_cations_1e14_per_cm2": {"Li": 1.81, "Y": 5.44}, "method": "Learned potentials made this structure. NEP89 quenched the two films, and PET-MAD relaxed them, and then, with every mass set to 25 u, melted the middle of the stack at 5000 K, held it at 3200 K for 4.5 ps, cooled it to 1400 K in 9 ps and then to 100 K, and relaxed it. r²SCAN at 500 eV (PAW, Γ point, dipole correction) then relaxed it for up to 12 steps, towards 0.12 eV/Å. Atoms tagged 0 stayed where the potentials put them, and those tagged 2 moved as one body. The undoped stacks' and crystalline oxides' values were calculated beforehand in the DFT code, with the same PAW files. A threshold shift is the vacuum step of a blank, which is the same stack with a layer of HfO₂, less this stack's.", "check_against_measurements": "This method missed its check: for six elements, differences between mean shifts were 0.32 V off, where 0.25 was allowed and predicting no change gives 0.44. That supports a large change's direction, and not its size. The other quantities are unchecked. No measured shift was compared for Li. Measured with Y alone, in other stacks: −0.14 V for 0.1 nm of its oxide, and −0.22 V for 0.7 nm (Zheng et al., IEEE Transactions on Electron Devices, 2022).", "limits": "There is no silicon channel, gate metal or fixed charge, and the layer was put at the interface by hand. The potentials have no explicit long-range electrostatics. PET-MAD's energies favour large dipoles more than r²SCAN's do, so it probably exaggerates differences between layers. The slab's free faces can set its gap. The melt's height is fixed by an assumed volume for each oxide, which the added thickness mostly repeats.", "note": "This is one small glass. Its step scatters from glass to glass by 0.6 to 1.2 V, depending on the layer, so only the mean of many is a prediction. A state's shares are as the DFT code divides it among the atoms, and another division would give other shares.", "zero_of_the_shifts": "The blank only adds HfO₂ to HfO₂, which should shift nothing, yet its vacuum step lies 0.26 ± 0.05 V from that of the stack with no layer, for an unknown cause. So the zero of these shifts is unsure by about that much, and those from the blank were mostly more negative than the measured ones.", "threshold_shift_of_all_cells_V": {"mean": -0.529, "standard_error": 0.073, "cells": 128, "mean_from_the_stack_with_no_layer": -0.265}, "r2SCAN": {"vacuum_step_hafnia_less_silica_eV": 0.25, "slab_gap_eV": 4.515, "highest_filled_state_shares": {"Si": 0.0, "O": 0.95, "Hf": 0.05, "Y": 0.01, "Li": 0.0}, "lowest_empty_state_shares": {"Si": 0.04, "O": 0.48, "Hf": 0.38, "Y": 0.09, "Li": 0.01}, "threshold_shift_V": -0.646, "largest_force_left_eV_per_angstrom": 0.081, "dopants": {"Li": {"effective_coordination_number": 3.02, "oxygen_bond_angstrom": 1.911, "share_of_its_oxygens_on_Si": 0.71, "share_of_its_oxygens_on_Hf": 0.14}, "Y": {"effective_coordination_number": 5.5, "oxygen_bond_angstrom": 2.278, "share_of_its_oxygens_on_Si": 0.44, "share_of_its_oxygens_on_Hf": 0.76}}, "Si_O_Si_bridges": 41, "oxygens_on_one_Si": 14, "O_O_bonds": 0}, "structure_from_the_learned_potentials": {"cell_angstrom": [10.5, 10.5, 30.0], "elements": "Si O O Si Si Si Si O O Si Si O Si O O O O O O Si O O Si O O O O Si O Si O Si O O O O O O Si O O O Si O Si O Si Si O Si O Si Si O O Si O O O O O O O Si O Si O O O O O O O O O O Hf O O O O O O Hf Hf O Hf Hf Hf Hf O Hf O O Hf Hf Hf O O O O O O Hf Hf O O O O O O O Hf O O Hf O O O O O Hf O Hf O O O O O O O Hf O Hf O Hf Hf O O O Hf O Hf Hf O Y O O Y Li O O O Li Y Y Y O O O Y O", "tags": "111001111100101010001101100110101000101010111000011100101001101101110101111211211211111112111211211121221121112122111221211122121221121121112211111111111111111111", "positions_angstrom": [[9.022, 10.034, 13.957], [3.363, 2.1, 10.534], [3.168, 8.431, 11.945], [3.596, 3.694, 6.753], [5.059, 10.08, 8.573], [7.437, 3.104, 12.543], [4.799, 4.388, 12.418], [10.439, 5.804, 19.507], [2.225, 10.152, 18.159], [1.805, 7.46, 11.755], [6.963, 6.134, 8.34], [6.933, 4.547, 8.631], [9.825, 9.426, 11.069], [4.485, 0.013, 5.362], [6.35, 4.294, 12.833], [4.47, 0.942, 7.877], [2.108, 1.495, 12.94], [0.477, 1.61, 8.02], [4.698, 9.013, 7.425], [1.615, 8.083, 7.212], [1.153, 3.94, 13.975], [10.261, 5.884, 9.451], [4.222, 6.594, 6.706], [7.93, 3.419, 10.997], [6.685, 1.686, 12.691], [10.227, 4.294, 7.362], [6.672, 10.283, 8.739], [4.44, 9.309, 11.44], [5.375, 4.474, 16.714], [5.058, 1.201, 6.36], [8.652, 3.424, 13.609], [3.952, 9.093, 5.961], [10.06, 10.477, 9.87], [4.401, 7.62, 5.425], [2.312, 8.982, 6.003], [0.42, 6.954, 7.139], [2.035, 6.274, 10.637], [8.428, 6.353, 7.638], [4.33, 3.222, 9.784], [5.656, 6.439, 7.448], [0.613, 8.456, 11.258], [4.059, 3.789, 8.3], [3.479, 1.712, 12.104], [4.455, 4.484, 10.818], [7.209, 3.226, 9.55], [4.502, 2.638, 5.909], [7.608, 0.792, 7.84], [0.862, 3.185, 7.837], [8.03, 2.126, 8.712], [7.226, 7.648, 11.147], [1.47, 6.834, 13.202], [0.939, 5.069, 10.232], [9.959, 5.845, 7.878], [2.048, 3.235, 6.737], [8.468, 8.609, 10.771], [10.395, 0.1, 8.274], [6.798, 6.959, 9.739], [1.39, 3.783, 9.264], [3.802, 5.15, 6.104], [4.277, 9.704, 9.909], [4.324, 0.252, 12.312], [8.996, 0.065, 7.411], [2.699, 2.428, 15.41], [2.394, 3.216, 16.81], [0.916, 9.347, 8.013], [1.556, 2.416, 14.21], [5.778, 2.51, 9.818], [5.041, 9.072, 14.334], [6.688, 1.162, 6.524], [0.361, 4.55, 11.595], [2.917, 7.122, 7.621], [7.514, 6.724, 12.409], [4.707, 8.52, 18.785], [9.59, 2.35, 19.682], [7.065, 10.051, 18.176], [6.779, 0.278, 24.638], [8.488, 0.806, 18.865], [5.49, 0.82, 15.654], [8.709, 6.055, 22.997], [0.953, 8.236, 20.237], [0.058, 8.406, 17.172], [9.973, 4.014, 22.256], [3.895, 5.353, 19.706], [9.847, 7.717, 18.959], [10.179, 3.971, 18.566], [8.466, 7.007, 17.676], [2.828, 1.426, 19.082], [5.308, 6.914, 20.125], [0.314, 2.38, 21.351], [5.307, 5.855, 23.507], [8.262, 4.401, 18.644], [5.617, 2.3, 21.704], [6.642, 1.656, 19.654], [3.62, 9.446, 23.465], [5.758, 10.155, 19.701], [10.391, 5.953, 21.662], [7.646, 7.633, 22.291], [1.453, 0.845, 20.501], [1.328, 2.262, 17.636], [10.077, 9.37, 14.946], [6.691, 4.856, 24.481], [2.275, 4.833, 16.696], [0.411, 7.556, 22.761], [5.539, 9.897, 23.447], [2.696, 8.629, 19.393], [6.517, 8.472, 20.706], [7.453, 2.721, 22.548], [6.255, 6.097, 21.709], [5.951, 6.236, 18.373], [3.619, 7.672, 21.1], [2.031, 2.518, 22.382], [4.212, 7.027, 16.015], [2.783, 0.59, 22.21], [6.105, 7.925, 23.617], [9.439, 9.783, 19.708], [7.256, 5.225, 17.17], [7.428, 3.177, 16.373], [6.424, 0.31, 21.83], [4.665, 4.142, 22.484], [2.502, 7.246, 17.971], [3.553, 6.586, 24.009], [2.995, 4.211, 21.172], [7.722, 8.998, 14.183], [9.074, 2.531, 15.568], [8.588, 9.312, 22.908], [9.932, 0.846, 22.352], [1.419, 3.586, 19.984], [8.944, 2.442, 24.587], [9.56, 10.239, 12.456], [1.88, 5.681, 21.975], [4.5, 1.332, 23.034], [6.264, 0.195, 14.027], [2.424, 9.297, 15.531], [8.221, 0.971, 23.468], [9.096, 7.508, 20.88], [10.247, 9.342, 21.664], [8.345, 4.098, 23.682], [9.308, 1.096, 17.094], [3.761, 10.332, 20.555], [4.015, 2.466, 20.474], [2.503, 7.714, 22.765], [1.498, 9.645, 22.513], [8.907, 7.78, 15.841], [4.037, 5.681, 17.558], [5.877, 8.586, 11.683], [0.784, 0.03, 16.514], [0.344, 1.551, 14.837], [8.235, 0.83, 14.534], [5.667, 2.278, 17.324], [2.369, 5.165, 13.19], [7.379, 6.427, 15.44], [4.215, 5.653, 13.188], [3.632, 3.019, 17.853], [3.143, 9.467, 13.826], [1.746, 7.213, 15.835], [9.963, 5.254, 13.339], [5.812, 7.005, 14.04], [4.545, 0.604, 18.217], [10.009, 3.973, 16.57], [4.143, 2.957, 12.888], [4.369, 9.362, 16.564], [10.176, 6.548, 15.138]]}, "structure_after_r2SCAN": {"cell_angstrom": [10.5, 10.5, 30.0], "elements": "Si O O Si Si Si Si O O Si Si O Si O O O O O O Si O O Si O O O O Si O Si O Si O O O O O O Si O O O Si O Si O Si Si O Si O Si Si O O Si O O O O O O O Si O Si O O O O O O O O O O Hf O O O O O O Hf Hf O Hf Hf Hf Hf O Hf O O Hf Hf Hf O O O O O O Hf Hf O O O O O O O Hf O O Hf O O O O O Hf O Hf O O O O O O O Hf O Hf O Hf Hf O O O Hf O Hf Hf O Y O O Y Li O O O Li Y Y Y O O O Y O", "tags": "111001111100101010001101100110101000101010111000011100101001101101110101111211211211111112111211211121221121112122111221211122121221121121112211111111111111111111", "positions_angstrom": [[9.021, 9.947, 13.901], [3.361, 1.997, 10.464], [3.276, 8.27, 11.894], [3.596, 3.694, 6.753], [5.059, 10.08, 8.573], [7.383, 2.979, 12.507], [4.737, 4.233, 12.423], [10.4, 5.799, 19.375], [2.138, 10.075, 18.082], [1.853, 7.386, 11.758], [6.963, 6.134, 8.34], [6.933, 4.547, 8.631], [9.878, 9.354, 11.055], [4.485, 0.013, 5.362], [6.282, 4.14, 12.863], [4.47, 0.942, 7.877], [2.019, 1.395, 12.792], [0.477, 1.61, 8.02], [4.698, 9.013, 7.425], [1.615, 8.083, 7.212], [1.057, 3.813, 13.852], [10.274, 5.907, 9.437], [4.222, 6.594, 6.706], [7.891, 3.406, 10.995], [6.679, 1.536, 12.564], [10.227, 4.294, 7.362], [6.672, 10.283, 8.739], [4.476, 9.237, 11.392], [5.384, 4.395, 16.483], [5.058, 1.201, 6.36], [8.573, 3.279, 13.602], [3.952, 9.093, 5.961], [10.059, 10.426, 9.86], [4.401, 7.62, 5.425], [2.312, 8.982, 6.003], [0.42, 6.954, 7.139], [2.038, 6.183, 10.657], [8.428, 6.353, 7.638], [4.315, 3.158, 9.762], [5.656, 6.439, 7.448], [0.72, 8.452, 11.253], [4.059, 3.789, 8.3], [3.432, 1.588, 12.034], [4.418, 4.386, 10.828], [7.194, 3.221, 9.54], [4.502, 2.638, 5.909], [7.608, 0.792, 7.84], [0.862, 3.185, 7.837], [8.03, 2.126, 8.712], [7.236, 7.598, 11.145], [1.53, 6.798, 13.216], [0.9, 5.046, 10.235], [9.959, 5.845, 7.878], [2.048, 3.235, 6.737], [8.579, 8.437, 10.792], [10.395, 0.1, 8.274], [6.777, 6.972, 9.715], [1.39, 3.783, 9.264], [3.802, 5.15, 6.104], [4.245, 9.674, 9.878], [4.282, 0.145, 12.291], [8.996, 0.065, 7.411], [2.657, 2.348, 15.247], [2.312, 3.161, 16.626], [0.916, 9.347, 8.013], [1.48, 2.297, 14.073], [5.774, 2.477, 9.774], [5.074, 8.866, 14.25], [6.688, 1.162, 6.524], [0.203, 4.551, 11.544], [2.917, 7.122, 7.621], [7.4, 6.611, 12.375], [4.669, 8.489, 18.659], [9.513, 2.3, 19.525], [6.917, 10.095, 17.984], [6.69, 0.238, 24.495], [8.385, 0.773, 18.704], [5.42, 0.688, 15.458], [8.62, 6.015, 22.855], [0.862, 8.236, 20.084], [0.054, 8.28, 17.062], [9.884, 3.974, 22.114], [3.852, 5.247, 19.602], [9.748, 7.684, 18.84], [10.108, 3.959, 18.476], [8.349, 7.008, 17.562], [2.72, 1.397, 18.948], [5.229, 6.866, 19.98], [0.209, 2.335, 21.215], [5.217, 5.815, 23.365], [8.228, 4.44, 18.627], [5.527, 2.276, 21.56], [6.533, 1.624, 19.551], [3.53, 9.406, 23.323], [5.66, 10.133, 19.59], [10.297, 5.917, 21.539], [7.556, 7.593, 22.149], [1.371, 0.821, 20.368], [1.307, 2.16, 17.454], [10.098, 9.259, 14.846], [6.602, 4.816, 24.339], [2.182, 4.772, 16.459], [0.322, 7.516, 22.619], [5.45, 9.857, 23.305], [2.63, 8.543, 19.26], [6.443, 8.43, 20.556], [7.364, 2.681, 22.405], [6.158, 6.058, 21.561], [5.857, 6.127, 18.236], [3.541, 7.601, 20.958], [1.942, 2.478, 22.24], [4.193, 6.873, 15.919], [2.694, 0.55, 22.067], [6.015, 7.885, 23.475], [9.294, 9.748, 19.574], [7.217, 5.141, 17.093], [7.446, 2.987, 16.49], [6.335, 0.27, 21.688], [4.576, 4.102, 22.342], [2.535, 7.103, 17.892], [3.463, 6.546, 23.867], [2.896, 4.154, 21.067], [7.758, 8.871, 14.102], [9.034, 2.386, 15.534], [8.498, 9.272, 22.766], [9.842, 0.806, 22.21], [1.34, 3.531, 19.823], [8.854, 2.402, 24.444], [9.556, 10.193, 12.407], [1.79, 5.641, 21.832], [4.41, 1.292, 22.891], [6.252, 0.016, 13.886], [2.458, 9.19, 15.457], [8.132, 0.931, 23.326], [9.019, 7.469, 20.756], [10.157, 9.304, 21.532], [8.256, 4.058, 23.54], [9.323, 0.921, 16.973], [3.673, 10.26, 20.415], [3.903, 2.395, 20.345], [2.413, 7.674, 22.623], [1.408, 9.605, 22.371], [8.909, 7.674, 15.723], [3.975, 5.454, 17.468], [5.982, 8.681, 11.59], [0.792, -0.096, 16.397], [0.29, 1.431, 14.73], [8.179, 0.709, 14.479], [5.545, 2.168, 17.093], [2.315, 5.088, 13.293], [7.455, 6.224, 15.32], [4.128, 5.467, 13.211], [3.559, 3.098, 17.695], [3.215, 9.231, 13.781], [1.748, 7.105, 15.752], [9.827, 5.125, 13.337], [5.716, 6.737, 14.112], [4.419, 0.582, 18.07], [9.936, 3.896, 16.482], [4.107, 2.791, 12.855], [4.396, 9.24, 16.473], [10.186, 6.439, 15.06]]}, "run_times": ["melt and quench of 2 cells with the learned potential PET-MAD, 64 runs (162 atoms): 1,920 to 5,790 s each on 4 vCPUs (AMD EPYC, Intel Xeon).", "r²SCAN relaxation, 128 runs (162 atoms): 92 to 1,271 s each on 16 vCPUs (AMD EPYC, Intel Xeon).", "HSE06 single point, 4 runs (162 atoms): 438 to 804 s each on 16 vCPUs (AMD EPYC, Intel Xeon)."]}